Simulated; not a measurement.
{"formula": "K2Ga3", "space_group": "I4/mmm", "property": "vacancy", "of": {"defect": "K vacancy", "site": ["K", "4e", 0, 0, 0.3907], "charge": 0}, "method": {"name": "r²SCAN supercell, relaxed in a fixed cell", "program": "dft", "known_error": "In 25 pure metals the vacancy's energy was 0.3 eV from the measured one on average and up to 1.1 eV off, and five vacancies other than O's in compounds with a gap were 0.2 to 1.1 eV too low; no alloy or metallic compound was checked, and of magnetic compounds only two oxides, whose O vacancies were 0.3 and 0.9 eV too high."}, "notes": ["It is in a supercell of 60 atoms that repeats every 12.1 Å.", "In the compound the chemical potential of K is at most its element's, and wherever it is lower, the vacancy costs less by as much.", "This functional tends to spread holes that may really be localised, with a distortion and a deep level, and no starting structure was made to localise a single one.", "Only the neutral defect was calculated, though in a crystal with a gap a charged one may cost less.", "An element's sites are numbered in the order in which the structure lists them."], "values": {"formation_energy_with_its_atom_put_in_its_element_eV": 0.41, "the_same_with_no_atom_moved_eV": 0.94, "element_as": "bcc K (space group Im-3m)", "change_of_net_moment_muB": null}, "structure": {"cell": {"a": 6.1, "c": 14.677}, "sites": [["K", "4d", 0, 0.5, 0.25], ["K", "4e", 0, 0, 0.3907], ["Ga", "4e", 0, 0, 0.1387], ["Ga", "8i", 0.2943, 0, 0]], "relaxed_in": "r²SCAN", "starting_structure": "a calculated one from the Materials Project"}, "ground_state": {"method": "r²SCAN", "program": "dft", "energy_above_hull_meV_per_atom": 0, "magnetic_order": "none"}, "notes_on_the_results": {"notes": ["Of the sites that DFT relaxed, the cheapest is K2.", "Relaxing moves the nearest atoms: 5 K by 0.31 to 1.22 Å inwards; 9 Ga by 0.05 Å outwards on average.", "It has no moment in this cell, where both spins share an odd number of electrons equally, though a lone vacancy would have at least one unpaired. The crystal's gap in r²SCAN is 0.54 eV, and the vacancy leaves 1.0 holes in the valence band or near it.", "A learned potential (PET-OMat) gave DFT its first guesses, and found no other low minimum by pushing the atoms around this vacancy. From the undistorted crystal, DFT reached the same energy. Also relaxed: K1, 0.11 eV higher (its largest move is K's 0.96 Å).", "The remaining notes are on the crystal's structure and ground state.", "At its size, the gap in r²SCAN is typically 20 to 40% too narrow, by our tests, and can be under half the real one."]}, "run_times": {"this_property": ["The learned potential PET-OMat, relaxations of a supercell with a vacancy (59 atoms, 2 defect positions): 74 s on 16 vCPUs (AMD EPYC).", "r²SCAN relaxation in a fixed cell, 6 runs (8 k-points): from 66 s (60 atoms, 5 steps) to 1.8 min (59 atoms, 8 steps) on 16 vCPUs, summing to 8.2 min.", "r²SCAN single point, 14 runs (59 atoms): from 28 s (8 k-points) to 3.2 min (8 k-points, spin-polarised) on 16 vCPUs (Intel Xeon), summing to 26 min.", "r²SCAN single point, 2 runs (10 atoms): 17 s (48 k-points) and 26 s (162 k-points) on 4 vCPUs.", "Together these used 9.4 vCPU-hours.", "Its runs, timed or not, include those on the perfect crystal, but not any shared ones behind its element's energy."]}}